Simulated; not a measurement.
{"formula": "Cu3Ti2Nb2O12", "space_group": "C2/m", "property": "electric field gradients and quadrupole couplings", "method": {"name": "r²SCAN+U (U = 3 eV on Cu and 1.4 eV on Ti)", "program": "dft", "known_error": "In our tests on 74 crystals, none a known magnet or with a U, 83 quadrupole couplings lay typically 10% from the measured ones, but small ones can be far off, and in four salts with nearly degenerate d orbitals Fe's Mössbauer splittings were mostly 1.6 to 3 times too large."}, "notes": ["The gradients are for atoms at rest. Vzz is the tensor's principal value of largest size. A coupling is the size of eQVzz/h, for the isotope's tabulated quadrupole moment Q (Stone, IAEA, INDC(NDS)-0833, 2021). A site's number counts its element's sites in the structure's order.", "The gradients are those of the magnetic state, whose order, uneven filling of the orbitals or slight distortion can give a site a gradient or an asymmetry that the structure's symmetry forbids. Where it makes a site's atoms differ, the largest is given. An NQR line leaves out the hyperfine field of that order, which would split it.", "The remaining notes are on the crystal's structure and ground state.", "In our tests on ten oxides and oxychlorides of divalent Cu, the gap in r²SCAN with a U missed measured ones by 0.4 eV on average, and was from 1.0 too narrow to 0.4 too wide.", "r²SCAN+U can choose the wrong magnetic order, or give one to a crystal that really has none."], "caution": "Some of these results are doubtful; see the notes after them.", "structure": {"cell": {"a": 10.475, "b": 7.45, "c": 7.443, "beta": 134.69}, "sites": [["Cu", "2a", 0, 0, 0], ["Cu", "2b", 0, 0.5, 0], ["Cu", "2c", 0, 0, 0.5], ["Ti", "4e", 0.25, 0.25, 0], ["Nb", "4f", 0.25, 0.25, 0.5], ["O", "4i", 0.3148, 0, 0.0028], ["O", "4i", 0.3195, 0, 0.6303], ["O", "8j", 0.0002, 0.1886, 0.6831], ["O", "8j", 0.1887, 0.183, 0.1883]], "relaxed_in": "r²SCAN+U (U = 3 eV on Cu and 1.4 eV on Ti)", "starting_structure": "a calculated one from the Materials Project"}, "values": {"sites": {"Cu1": {"Vzz_1e21_V_per_m2": -12.2, "asymmetry": 0.0, "Vzz_axis": "along c", "isotope": "63Cu", "quadrupole_coupling_size_MHz": 64.9, "highest_NQR_line_MHz": 32.4}, "Cu2": {"Vzz_1e21_V_per_m2": -11.8, "asymmetry": 0.03, "Vzz_axis": "along b", "isotope": "63Cu", "quadrupole_coupling_size_MHz": 62.8, "highest_NQR_line_MHz": 31.4}, "Cu3": {"Vzz_1e21_V_per_m2": -12.2, "asymmetry": 0.0, "Vzz_axis": "at 89° to its shortest bond (to O)", "isotope": "63Cu", "quadrupole_coupling_size_MHz": 64.8, "highest_NQR_line_MHz": 32.4}, "Ti": {"Vzz_1e21_V_per_m2": -1.25, "asymmetry": 0.89, "isotope": "49Ti", "quadrupole_coupling_size_MHz": 7.47, "highest_NQR_line_MHz": 1.46}, "Nb": {"Vzz_1e21_V_per_m2": -2.8, "asymmetry": 0.9, "isotope": "93Nb", "quadrupole_coupling_size_MHz": 21.7, "highest_NQR_line_MHz": 3.36}, "O1": {"Vzz_1e21_V_per_m2": -4.58, "asymmetry": 0.64, "isotope": "17O", "quadrupole_coupling_size_MHz": 2.83, "highest_NQR_line_MHz": 0.796}, "O2": {"Vzz_1e21_V_per_m2": 3.25, "asymmetry": 0.89, "isotope": "17O", "quadrupole_coupling_size_MHz": 2.01, "highest_NQR_line_MHz": 0.542}, "O3": {"Vzz_1e21_V_per_m2": 3.77, "asymmetry": 0.94, "isotope": "17O", "quadrupole_coupling_size_MHz": 2.33, "highest_NQR_line_MHz": 0.624}, "O4": {"Vzz_1e21_V_per_m2": -3.62, "asymmetry": 0.96, "isotope": "17O", "quadrupole_coupling_size_MHz": 2.24, "highest_NQR_line_MHz": 0.598}}}, "ground_state": {"method": "r²SCAN+U", "program": "dft", "energy_above_hull_meV_per_atom": 25, "magnetic_order": "antiferromagnetic"}, "notes_on_the_results": {"notes": ["By Löwdin's projections, Cu1's d orbitals hold 9.27 electrons, and dxy + dx²−y² − (dxz + dyz)/2 − dz² is −0.65, with z along the axis of Vzz; Cu2's d orbitals hold 9.27 electrons, and dxy + dx²−y² − (dxz + dyz)/2 − dz² is −0.65, with z along the axis of Vzz; Cu3's d orbitals hold 9.27 electrons, and dxy + dx²−y² − (dxz + dyz)/2 − dz² is −0.65, with z along the axis of Vzz. These counts move charge from anions to cations, so they compare only between sites with like neighbours, and to about 0.03 electron. A positive imbalance makes Vzz more positive, but uneven p orbitals, which aren't counted, often outweigh it.", "Where the asymmetry is near 1, Vzz's sign and axis say little.", "The remaining notes are on the crystal's structure and ground state.", "The electrons with a U may settle in several states, and this is the lowest that a search found in this cell."]}, "run_times": {"this_property": ["r²SCAN+U single point with electric field gradients (38 atoms, 96 k-points, spin-polarised): 59 s on 16 vCPUs (AMD EPYC).", "r²SCAN+U single point (38 atoms, 96 k-points, spin-polarised): 45 s on 16 vCPUs (AMD EPYC).", "Together these used 28 vCPU-minutes."]}}